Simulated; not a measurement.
{"formula": "Ag2SO4", "space_group": "Fddd", "property": "relaxed structure and ground state", "method": {"name": "r²SCAN", "program": "ABINIT 10.8.3", "in_general": "The crystal is relaxed with density functional theory in ABINIT, a plane-wave PAW code, using r²SCAN, a meta-GGA functional, with spin. DFT starts from a learned potential's guess (PET-MAD or PET-OMat) where that lies near the starting structure, and from the starting structure too where the guess goes far. A few collinear magnetic orders are tried wherever a moment survives, and the relaxation keeps the starting symmetry unless such an order lowers it. All this is at 0 K, for perfectly ordered crystals, without zero-point energy, spin–orbit coupling, a Hubbard U or long-range dispersion forces. ABINIT's PAW files are the JTH set, which was made with PBE.", "caveats": ["With this program's PAW files, the formation energies of some oxides, nitrides and fluorides lay 0.04 to 0.07 eV per atom from another program's in tests."]}, "structure": {"origin_choice": 2, "cell": {"a": 5.567, "b": 11.027, "c": 12.489}, "sites": [["Ag", "16f", 0.125, 0.426, 0.125], ["S", "8a", 0.125, 0.125, 0.125], ["O", "32h", 0.0268, 0.296, 0.4438]], "relaxed_in": "r²SCAN", "starting_structure": "a measured one from the Crystallography Open Database", "before_relaxation": {"space_group": "Fddd", "origin_choice": 2, "cell": {"a": 5.796, "b": 10.224, "c": 12.667}, "sites": [["Ag", "16f", 0.125, 0.4437, 0.125], ["S", "8a", 0.125, 0.125, 0.125], ["O", "32h", 0.0192, 0.2888, 0.4429]]}}, "values": {"volume_Å3_per_atom": 13.69, "density_g_per_cm3": 5.4, "formation_energy_eV_per_atom": -0.956, "band_gap_eV": 1.63, "least_direct_gap_eV": 1.89, "magnetic_order": "none"}, "measured": ["Measured at an unlisted temperature: a = 5.796 Å, b = 10.224 Å and c = 12.667 Å (Brese et al., Journal of Solid State Chemistry, 1990; COD 1509700). The relaxed volume is 2.1% larger. In the measured cell, the relaxed fractional coordinates put every atom within 0.19 Å of its measured place."], "notes_on_the_results": {"notes": ["Relaxed Ag₂SO₄: space group Fddd, 14 atoms in the primitive cell, 13.69 Å³ per atom, 5.40 g/cm³", "Neighbours: Ag has 6 O (2 at 2.35, 2 at 2.50 and 2 at 2.73 Å) and 2 Ag at 3.00 Å. S has 4 O at 1.49 Å. O has 1 S at 1.49 Å and 3 Ag (1 at 2.35, 1 at 2.50 and 1 at 2.73 Å).", "Formation energy: −0.956 eV per atom, from fcc Ag (space group Fm-3m), orthorhombic S₈ (space group Fddd) and O₂ molecules.", "Magnetism: no moments survive from a start with parallel spins.", "Band gap (r²SCAN): 1.63 eV, indirect, from a point near k = (0, 0, 0.83) to Γ. The least direct gap is 1.89 eV, at Γ. Here k is in the reciprocal axes of the conventional cell."]}, "run_times": {"this_calculation": ["ABINIT, r²SCAN single point, 2 runs (14 atoms): 2.6 min (108 k-points) and 4.0 min (32 k-points, spin-polarised, light settings) on 16 vCPUs.", "The learned potential PET-OMat, finite-difference Hessian to precondition DFT's relaxation, 2 runs (14 atoms): 10 to 13 s each on 4 vCPUs.", "ABINIT, r²SCAN relaxation, 2 runs (14 atoms, 32 k-points): 4.0 min (3 steps) and 10 min (8 steps) on 16 vCPUs (Intel Xeon).", "ABINIT, r²SCAN single point with band energies (14 atoms, 48 k-points, bands at 75 k-points): 3.1 min on 16 vCPUs (Intel Xeon).", "Together these used 6.4 vCPU-hours."]}}